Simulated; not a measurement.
{"formula": "Tm5Pt3", "space_group": "P6_3/mcm", "property": "Bader charges", "method": {"name": "r²SCAN, with Bader's analysis of the density", "program": "our DFT code", "known_error": "In our tests on ten compounds of lanthanides with 4f in the core, our DFT code's charge on the lanthanide was 0.03 to 0.08 e higher than VASP's, and no other element's differed by more."}, "notes": ["Sites are numbered by element in the order of the structure's list, and are given only where an element's atoms differ by 0.05 e or more.", "A Bader charge is not an oxidation state: in a salt it's usually smaller, and in an alloy it also counts how the atoms share the space.", "Our own script averages the atoms' charges, and gives any maximum of the density on a bond between two like atoms of a non-metal or metalloid to those atoms.", "Electrons between the atoms, as in an electride, count as an atom's unless the density has a maximum there.", "The values leave out spin–orbit coupling.", "The remaining notes are on the crystal's structure and ground state.", "A real form can lie above another if it is made at high pressure or temperature. DFT can also misrank two forms, as r²SCAN puts rutile above anatase, and hcp Co above bcc.", "Tm is calculated as trivalent, with its 4f electrons held in the core, so their moment and levels are left out. Its PAW file is pslibrary's, regenerated with an added f projector that was set by agreement with VASP.", "The ground state's values with spin–orbit coupling are our DFT code's without it, plus the changes that VASP finds in r²SCAN, since our DFT code can't add it with our PAW files that hold 4f electrons in the core."], "structure": {"cell": {"a": 8.3, "c": 6.011}, "sites": [["Tm", "4d", "1/3", "2/3", 0], ["Tm", "6g", 0.2465, 0, 0.25], ["Pt", "6g", 0.6049, 0, 0.25]], "relaxed_in": "r²SCAN", "starting_structure": "a calculated one from the Materials Project"}, "values": {"mean_charges_e": {"Tm": 1.37, "Pt": -2.27}, "charges_of_unlike_sites_e": {"Tm1": 1.43, "Tm2": 1.33}, "mean_basin_volumes_Å3": {"Tm": 17.4, "Pt": 30.7}, "electrons_outside_the_atoms_per_formula_unit": null}, "ground_state": {"method": "r²SCAN", "program": "our DFT code", "energy_above_hull_meV_per_atom": 32, "magnetic_order_without_4f_moments": "none"}, "notes_on_the_results": {"notes": ["The density has maxima away from the nuclei, whose electrons belong to no atom.", "Some maxima of the density away from the nuclei are so faint that a small change of the density could remove them, so we give no value for the electrons outside the atoms. Summed over a formula unit's atoms, the charges equal the number of those electrons, so the mean charges share that doubt.", "The remaining notes are on the crystal's structure and ground state.", "The crystal lies 32 meV per atom above another structure of this formula, one from Alexandria in space group P4/ncc.", "In r²SCAN the crystal came out without moments, but a metal with much Tm can have a lower state with weak 5d moments, as the element has. Its formation energy, and any height above the hull, would then be slightly too high."]}, "run_times": {"this_property": ["Our DFT code, r²SCAN single point with Bader charges (16 atoms, 288 k-points): 49 s on 4 vCPUs (AMD EPYC)."]}}